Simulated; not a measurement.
{"formula": "BaAg2CrS4", "space_group": "I-42m", "property": "altermagnetism and spin splitting", "method": {"name": "r²SCAN", "program": "dft", "known_error": "Its classing of a given order agreed with a second analysis for all 137 antiferromagnets in our tests, so it is as sure as the calculated order and structure."}, "notes": ["In the calculated order, spins are opposed in all of the Cr–Cr pairs at 6.29 Å and in none at 6.75 Å. The real crystal's pattern can be another.", "The remaining notes are on the crystal's structure and ground state.", "r²SCAN can choose the wrong magnetic order, or give one to a crystal that really has none."], "caution": "The crystal's structure or ground state is in some doubt; see the notes after the results.", "structure": {"cell": {"a": 6.753, "c": 8.192}, "sites": [["Ag", "4d", 0, 0.5, 0.25], ["Ba", "2a", 0, 0, 0], ["Cr", "2b", 0, 0, 0.5], ["S", "8i", 0.1876, 0.1876, 0.3462]], "relaxed_in": "r²SCAN", "starting_structure": "a calculated one from the Alexandria database"}, "values": {"is_altermagnet": false, "largest_spin_moment_within_a_sphere_μB": 1.85}, "ground_state": {"method": "r²SCAN", "program": "dft", "energy_above_hull_meV_per_atom": 76, "magnetic_order": "antiferromagnetic"}, "notes_on_the_results": {"notes": ["It isn't an altermagnet, since a translation takes one spin's atoms to the other's, which makes the two spins' bands the same at every k-point. None of the orders that were searched is one.", "The remaining notes are on the crystal's structure and ground state.", "Without a U, the gap in r²SCAN of a compound with moments on an open d shell can be several times too narrow."]}}